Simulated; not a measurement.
{"formula": "KMnP2Se7", "space_group": "P1", "property": "orbital make-up of the electronic states", "method": {"name": "r²SCAN+rVV10, with Löwdin's projections of the states", "program": "our DFT code", "known_error": "In our tests on 61 crystals, our DFT code and VASP agreed within 0.05 eV on a centre and 1 point on a share nine times in ten, but another choice of orbitals often changes a share by 10 to 60% of itself, and typically moves a centre by 0.1 eV, or by 0.3 for an early metal's d and 0.7 for a metal's p."}, "notes": ["Our DFT code projects the states on free atoms' orbitals, made orthogonal by Löwdin's method, and our own script averages over energy, so counts and shares are approximate.", "A shell's centre is the mean energy of the middle 80% of its filled states, over all its element's atoms, and its marks are the means around their 10% and 90% points. Its count includes its share of the bonds, so a formally empty shell has one too.", "Energies are from the Fermi level, and states are counted down to −12 eV, or −17 for K 3p, P 3p and Se 4p. A shell may have gaps between its marks, so its centre is a mean and needn't be a level. Weight in a distant band can pull a mark far out, and the centre too.", "Densities of states are of both spins, and are converged to about 5%, except beside narrow peaks and in dips. Those at the Fermi level are averaged over about 0.1 eV, so beside a steep edge they take in its tail.", "The empty d shell of K isn't projected on, though those of Ca, Sr and Ba are. So the other atoms' figures take in part of that weight, and can read up to about a fifth higher than they would beside one of those three.", "The rest of the states lies in shells that aren't named, such as most elements' outer s, or in no orbital, as between the atoms. Most metals' empty p shells aren't projected on, so their neighbours' counts and shares take in part of that weight.", "These states are calculated without spin–orbit coupling, which would split Se 4p.", "The remaining notes are on the crystal's structure and ground state.", "r²SCAN+rVV10 can give a metal moments that are too large, or that the real one lacks, and can choose the wrong order."], "caution": "The crystal's structure or ground state is in some doubt; see the notes after the results.", "structure": {"cell": {"a": 6.333, "b": 6.845, "c": 6.86, "alpha": 97.04, "beta": 94.18, "gamma": 95.4}, "sites": [["K", "1a", 0, 0, 0], ["Mn", "1a", 0.3646, 0.6147, 0.3628], ["P", "1a", 0.3135, 0.0719, 0.503], ["P", "1a", 0.4656, 0.4713, 0.9064], ["Se", "1a", 0.0832, 0.8112, 0.5037], ["Se", "1a", 0.1286, 0.309, 0.4335], ["Se", "1a", 0.1494, 0.5302, 0.9843], ["Se", "1a", 0.4835, 0.1394, 0.8161], ["Se", "1a", 0.5396, 0.9503, 0.3065], ["Se", "1a", 0.6207, 0.6471, 0.704], ["Se", "1a", 0.6637, 0.4799, 0.1889]], "relaxed_in": "r²SCAN+rVV10", "starting_structure": "a calculated one from the Open Quantum Materials Database"}, "values": {"filled_shells": {"K 3p": {"electrons_per_atom": 6.0, "centre_eV": -14.11, "lower_mark_eV": -14.2, "upper_mark_eV": -13.9}, "Mn 3d": {"electrons_per_atom": 5.3, "centre_eV": -3.4, "lower_mark_eV": -4.5, "upper_mark_eV": -1.6}, "P 3p": {"electrons_per_atom": 3.0, "centre_eV": null, "lower_mark_eV": null, "upper_mark_eV": -3.9}, "Se 4p": {"electrons_per_atom": 4.5, "centre_eV": -2.97, "lower_mark_eV": -6.5, "upper_mark_eV": -1.0}}, "states_at_the_fermi_level_per_eV_per_atom": 0.094, "mean_states_per_eV_per_atom_in_ranges_from_the_fermi_level": {"−1.5 to 0 eV": 0.48, "−0.3 to 0 eV": 0.16, "0 to 0.3 eV": 0.15, "0 to 1.5 eV": 0.15}, "shares_at_the_fermi_level_percent": {"Se 4p": 70, "Mn 3d": 23, "P 3p": 2, "the rest": 5}, "states_at_the_fermi_level_per_eV_per_atom_of_its_element": {"Mn 3d": 0.24, "P 3p": 0.009, "Se 4p": 0.1}}, "ground_state": {"method": "r²SCAN+rVV10", "program": "our DFT code", "energy_above_hull_meV_per_atom": 40, "magnetic_order": "ferromagnetic"}, "notes_on_the_results": {"notes": ["Part of P 3p lies far down, among the s bands, which pull its lower mark down to −13.7 eV, and can pull its centre too, which comes out at −7.21 eV, so neither is given as a value.", "Within 1.5 eV of the Fermi level the density of states, per eV and atom and averaged over about 0.1 eV, is highest (0.91) at the lower end of that range. Within 1.5 eV of the Fermi level it is lowest (0.009) at +0.70 eV.", "The remaining notes are on the crystal's structure and ground state.", "The crystal's relaxation began in space group C2 with 11 atoms in the primitive cell, and didn't keep that symmetry.", "The ground state's bands, in r²SCAN+rVV10, touch or overlap only slightly, and that functional can close a real gap."]}, "run_times": {"this_property": ["Our DFT code, r²SCAN+rVV10 single point with density of states (22 atoms, 108 k-points, 550-point k-mesh for the density of states, spin-polarised): 24 min on 16 vCPUs (Intel Xeon)."]}}